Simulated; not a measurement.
{"formula": "NbC", "space_group": "Fm-3m", "property": "phonon spectrum", "method": {"name": "harmonic phonons by finite displacements in r²SCAN", "program": "The DFT code for the forces and phonopy 4.13 for the interpolation, with our own scripts for the force constants and sums", "known_error": "In our tests on crystals that r²SCAN makes metals without moments, the entropy at 298 K was typically 2% from the measured one and at worst 13% too low (13 crystals), the highest optical frequency at Γ, without any longitudinal shift, typically 4% and at worst 14% (14), and the zone's boundary wasn't tested."}, "notes": ["The force constants are from frozen waves at 8 distinct wavevectors, on a superlattice that is at least 12 Å across.", "The electrons are smeared by 0.15 eV, which weakens any anomaly that comes from the Fermi surface.", "The sums over the modes are given whether or not the crystal survives to each temperature, and leave out anharmonicity, thermal expansion and the electrons' part.", "The k-points can move a metal's low modes far: in our tests a denser mesh raised one by half in one metal, and made a large imaginary one real in another.", "An instability that the Fermi surface causes between the calculated wavevectors could be missed, as could a weak one to a uniform strain.", "The Debye temperature is that of a Debye spectrum with the same mean frequency, and can lie far from the usual one, which rests on the sound waves.", "The dispersion's lines are in the reciprocal axes of the conventional cell, and run from Γ up to the wave that doubles the primitive cell. A point with * is interpolated, which is least sure for the lowest branches, and can make a real mode imaginary."], "structure": {"cell": {"a": 4.482}, "sites": [["Nb", "4a", 0, 0, 0], ["C", "4b", 0.5, 0.5, 0.5]], "relaxed_in": "r²SCAN", "starting_structure": "a measured one from the Crystallography Open Database"}, "values": {"has_imaginary_modes": false, "highest_frequency_cm-1": 649, "optical_frequencies_at_gamma_cm-1": [512, 512, 512], "frequencies_at_zone_boundary_cm-1": {"L": [87, 87, 137, 584, 584, 649], "X": [205, 205, 236, 541, 541, 581]}, "dispersion_cm-1": {"(ζ, 0, 0)": {"ζ = 0": [0, 0, 0, 512, 512, 512], "ζ = 1/4*": [95, 95, 151, 521, 521, 563], "ζ = 1/2": [159, 159, 190, 520, 520, 615], "ζ = 3/4*": [202, 202, 219, 534, 534, 606], "ζ = 1": [205, 205, 236, 541, 541, 581]}, "(ζ, ζ, 0)": {"ζ = 0": [0, 0, 0, 512, 512, 512], "ζ = 1/4*": [119, 135, 193, 528, 546, 587], "ζ = 1/2": [119, 167, 201, 522, 579, 626], "ζ = 3/4*": [178, 221, 230, 553, 568, 586], "ζ = 1": [205, 205, 236, 541, 541, 581]}, "(ζ, ζ, ζ)": {"ζ = 0": [0, 0, 0, 512, 512, 512], "ζ = 1/8*": [89, 89, 149, 526, 526, 547], "ζ = 1/4": [136, 136, 220, 554, 554, 608], "ζ = 3/8*": [118, 118, 188, 576, 576, 642], "ζ = 1/2": [87, 87, 137, 584, 584, 649]}}, "density_of_states": {"bin_width_cm-1": 40, "percent_of_modes": [0, 0, 3, 13, 16, 18, 0, 0, 0, 0, 0, 0, 0, 19, 19, 11, 1]}, "mean_frequency_cm-1": 376, "mean_frequency_by_element_cm-1": {"Nb": 184, "C": 567}, "debye_temperature_of_the_mean_frequency_K": 720, "widest_gap_cm-1": 276, "branch_groups": [{"branches": 3, "range_cm-1": [0, 236], "kinetic_energy_percent": {"Nb": 98}}, {"branches": 3, "range_cm-1": [512, 649], "kinetic_energy_percent": {"C": 98}}], "zero_point_energy_meV_per_atom": 69.8, "vibrational_free_energy_meV_per_atom": {"50 K": 70, "100 K": 69, "200 K": 60, "298 K": 45, "600 K": -37, "1000 K": -200}, "vibrational_entropy_J_per_K_mol_atoms": {"50 K": 0.7, "100 K": 4.1, "200 K": 11.6, "298 K": 18.2, "600 K": 33.0, "1000 K": 45.1}, "isochoric_heat_capacity_J_per_K_mol_atoms": {"50 K": 2.3, "100 K": 7.7, "200 K": 14.4, "298 K": 18.5, "600 K": 23.0, "1000 K": 24.2}, "isochoric_specific_heat_at_298_K_J_per_g_K": 0.354, "mean_on_site_force_constant_N_per_m": {"Nb": 204, "C": 230}, "rms_displacement_along_one_axis_at_298_K_Å": {"Nb": 0.054, "C": 0.057}, "rms_displacement_along_one_axis_at_0_K_Å": {"Nb": 0.033, "C": 0.051}}, "measured": ["Measured: Debye temperature 790 K (calorimetric, T³ term of the low-temperature heat capacity).", "Measured: Debye temperature 761 K (NaCl type, calorimetric).", "Measured: Debye temperature 761 K (calorimetric, per gram-atom of alloy, low-temperature heat capacity).", "Measured: heat capacity 36.8 J/(mol K) (B1).", "Measured: standard entropy 35.4 J/(mol K) (298 K).", "Measured: standard entropy 8.38 cal/(mol K), or 17.5 J/(K·mol of atoms) (NaCl type, 298 K).", "Measured: standard entropy 34.98 J/(mol K) (single crystal, 298 K).", "Measured: zone-centre TO phonon 17 THz (zone-centre optical mode, TO and LO not distinguished).", "Measured: zone-centre TO phonon 17 THz, or 567 cm⁻¹ (zone-centre optical mode, TO and LO not distinguished)."], "ground_state": {"method": "r²SCAN", "program": "dft", "energy_above_hull_meV_per_atom": 5, "magnetic_order": "none"}, "notes_on_the_results": {"notes": ["The zone's boundary is listed only where a wave doubles the cell. The softest mode there has 100% of its kinetic energy on Nb, and moves the atoms mostly across the wavevector. Nb moves furthest."]}, "run_times": {"this_property": ["r²SCAN single point, 6 runs: from 3 s (2 atoms, 24×24×24 k-mesh) to 5.0 min (8 atoms, 3,456 k-points) on 4 vCPUs, summing to 13 min.", "r²SCAN single point, 6 runs: from 17 s (8 atoms, 3,456 k-points) to 29 s (4 atoms, 6,912 k-points) on one H100 GPU, summing to 2.1 min.", "phonopy, phonon spectrum and thermal properties from given force constants (2 atoms): 3 s on 4 vCPUs (AMD EPYC).", "phonopy, phonon density of states from given force constants (2 atoms): 2 s on 4 vCPUs (AMD EPYC).", "phonopy, phonon dispersion from given force constants (2 atoms): 2 s on 4 vCPUs (AMD EPYC).", "Together these used 51 vCPU-minutes and 2.1 min of an H100."]}}